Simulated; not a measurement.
{"formula": "Mg5Au3Sn", "space_group": "P6_3/mcm", "property": "Mössbauer parameters", "of": {"nucleus": "119Sn"}, "method": {"name": "r²SCAN", "program": "dft", "known_error": "In our tests its isomer shifts missed 27 measured ones by 0.12 mm/s on average, and its splittings were typically a quarter off, and too large for tin(II)."}, "notes": ["The parameters are for atoms at rest. Velocities are for the γ ray of 23.87 keV.", "The isomer shift is against CaSnO₃ or SnO₂, from the density at the nucleus by a straight line that is fitted to the measured shifts of 27 sites. How well it ranks similar crystals hasn't been tested.", "Spin–orbit coupling is left out, which can move the gradients at and beside Au and Sn. In our tests it moved some heavy elements' by next to nothing, and Bi's in Bi₂Se₃ by over half."], "caution": "Some of these results are doubtful; see the notes after them.", "structure": {"cell": {"a": 8.19, "c": 6.005}, "sites": [["Mg", "4d", "1/3", "2/3", 0], ["Mg", "6g", 0.325, 0, 0.25], ["Au", "6g", 0.6467, 0, 0.25], ["Sn", "2b", 0, 0, 0]], "relaxed_in": "r²SCAN", "starting_structure": "a calculated one from the Alexandria database"}, "values": {"sites": {"Sn": {"isomer_shift_mm_per_s": 2.55, "quadrupole_splitting_mm_per_s": null}}}, "ground_state": {"method": "r²SCAN", "program": "dft", "energy_above_hull_meV_per_atom": 93, "magnetic_order": "none"}, "notes_on_the_results": {"notes": ["At Sn the quadrupole splitting comes out as 0.36 mm/s in size. That isn't given as a value, since a coarser mesh of k-points changes it by 0.12 mm/s."]}, "run_times": {"this_property": ["r²SCAN single point with electric field gradients (18 atoms, 704 k-points): 20 s on 16 vCPUs (Intel Xeon).", "r²SCAN single point with electric field gradients (18 atoms, 288 k-points): 39 s on 4 vCPUs (Intel Xeon).", "Together these used 7.9 vCPU-minutes."]}}